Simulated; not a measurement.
{"formula": "BaIrN", "space_group": "P4_2/mmc", "property": "plasma frequency and Fermi velocity", "method": {"name": "r²SCAN", "program": "The DFT code and BoltzTraP2 26.3.1", "known_error": "In our tests on 28 metals, its plasma frequencies missed the measured ones by 13% in the median and were mostly too high, most of all in the magnets Fe and FeSn, at 1.7 and 2.6 times the measured."}, "notes": ["BoltzTraP2 interpolated the bands from 165 irreducible k-points. The sums over the Fermi surface are at 300 K, without spin–orbit coupling. The plasma frequency is Drude's, unscreened. All electrons are taken to have one mean free path λ, which isn't calculated. Correlations that make electrons heavier are left out."], "values": {"plasma_frequency_eV": 5.08, "rms_fermi_velocity_1e5_m_per_s": 7.82, "resistivity_times_mean_free_path_1e-16_ohm_m2": 15.8, "lowest_plasma_frequency_eV": 2.16, "highest_plasma_frequency_eV": 6.03, "resistivity_times_mean_free_path_along_best_axis_1e-16_ohm_m2": 11.6, "resistivity_times_mean_free_path_along_worst_axis_1e-16_ohm_m2": 56.5}, "structure": {"cell": {"a": 3.777, "c": 8.717}, "sites": [["Ba", "2e", 0, 0, 0.25], ["Ir", "2b", 0.5, 0.5, 0], ["N", "2c", 0, 0.5, 0]], "relaxed_in": "r²SCAN", "starting_structure": "a calculated one from the Open Quantum Materials Database"}, "ground_state": {"method": "r²SCAN", "program": "dft", "energy_above_hull_meV_per_atom": 47, "magnetic_order": "none"}, "notes_on_the_results": {"notes": ["The plasma frequency is 6.03 eV in the ab plane and 2.16 along c, with a root mean square of 5.08. On their own k-mesh, these sums have 0.33 states per eV and atom at the Fermi level.", "The resistivity times λ is 11.6 × 10⁻¹⁶ Ω m² in the ab plane and 56.5 along c, with a harmonic mean of 15.8.", "The remaining notes are on the crystal's structure and ground state.", "The crystal lies 47 meV per atom above another structure of this formula, one from our own calculations in space group P4/mmm."]}, "run_times": {"this_property": ["r²SCAN single point with band energies, 2 runs (6 atoms, 384 k-points): 13 s (bands at 72 k-points) and 14 s (bands at 165 k-points) on 4 vCPUs (AMD EPYC).", "r²SCAN single point with band energies (6 atoms, 384 k-points, bands at 320 k-points): 9 s on 16 vCPUs (AMD EPYC).", "BoltzTraP2, band interpolation and Boltzmann transport, 2 runs (6 atoms, 6 bands): 14 s (165 irreducible k-points) and 17 s (72 irreducible k-points) on 4 vCPUs (AMD EPYC).", "Together these used 6.3 vCPU-minutes."]}}